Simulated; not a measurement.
{"formula": "Na2IrH5", "space_group": "Pnma", "property": "refractive index and optical absorption", "method": {"name": "r²SCAN by independent particles, moved to HSE06's gap, without excitons, local fields, phonons or spin–orbit coupling", "program": "dft", "known_error": "In our tests on 54 crystals with direct gaps over 1.2 eV, it missed the refractive index measured below the gap by 3% on average, while Abbe numbers were about a quarter too high, and absorption near the edge was often only half the measured."}, "notes": ["If p, d or f levels of Ir form a band edge, spin–orbit coupling mixes them, which can brighten a weak or forbidden transition, though not one that parity forbids.", "If this gap lies between the filled and the empty d levels of Ir, excitations within that shell can absorb light far below it.", "The onsets share the error of HSE06's gap. In our tests on nine compounds of Pd, Pt or Ir without moments, none an oxide, fluoride or chloride, HSE06 missed the measured gap by 0.3 eV on average, either way.", "Coordinates of k are in the reciprocal axes of the conventional cell.", "The remaining notes are on the crystal's structure and ground state.", "The gap in r²SCAN is typically 20 to 30% too narrow, by our tests.", "With spin–orbit coupling a gap in r²SCAN is usually too narrow, so it needn't be nearer the real one than the gap without."], "caution": "Some of these results are doubtful; see the notes after them.", "structure": {"cell": {"a": 6.53, "b": 4.958, "c": 10.05}, "sites": [["Na", "4c", 0.0187, 0.25, 0.2105], ["Na", "4c", 0.3338, 0.25, 0.9182], ["Ir", "4c", 0.3329, 0.25, 0.5599], ["H", "4a", 0, 0, 0], ["H", "4c", 0.2006, 0.25, 0.4141], ["H", "4c", 0.4601, 0.25, 0.7009], ["H", "8d", 0.1806, 0.0245, 0.6193]], "relaxed_in": "r²SCAN", "starting_structure": "a calculated one from the Alexandria database"}, "values": {"refractive_index_at_long_wavelengths": 2.01, "electronic_permittivity": 4.02, "refractive_index_at_589_nm": 2.07, "refractive_index_at_589_nm_by_polarisation": {"along a": 2.08, "along b": 2.09, "along c": 2.03}, "birefringence_at_long_wavelengths": 0.045, "birefringence_at_589_nm": 0.056, "abbe_number": 22, "onset_of_direct_absorption_at_1_per_μm_eV": 4.22, "onset_above_band_gap_eV": 0.13, "onset_of_direct_absorption_at_10_per_μm_eV": 4.4, "direct_absorption_at_589_nm_per_μm": 0, "efficiency_of_an_ideal_solar_cell_0.5_μm_thick_by_direct_absorption_percent": 0.0}, "ground_state": {"method": "r²SCAN", "program": "dft", "energy_above_hull_meV_per_atom": 15, "magnetic_order": "none"}, "notes_on_the_results": {"notes": ["Every transition is moved up by 1.05 eV, which makes the least direct gap 4.18 eV, as in HSE06. The band gap in HSE06 is 4.09 eV, and without phonons nothing is absorbed between the two.", "The transition across r²SCAN's least direct gap, at a point near k = (0.27, 0.33, 0), is weak: its Kane energy 2|p|²/m is 0.03 eV, as a mean over polarisations (0.00 along a, 0.00 along b and 0.09 along c). The first transition at that point whose mean Kane energy is 1 eV or more lies 1.34 eV higher.", "The polarisations' onsets lie close together: their spread, from where one reaches 1 per μm to where all do, is 0.02 eV.", "Up to 11 eV, the mean ε₂, smoothed by 0.1 eV, has a peak of 8.2 at 6.4 eV.", "Spin–orbit coupling, which is left out, narrows the least direct gap by 0.32 eV, and may move the onsets by as much."]}, "run_times": {"this_property": ["HSE06 single point with band energies (32 atoms, 16 k-points, bands at 7 k-points): 26 s on 16 vCPUs (Intel Xeon).", "r²SCAN single point with independent-particle optics (32 atoms, 48 k-points, 24-point k-mesh for the optics, 179 bands, k·p interpolation between the k-points): 3.3 min on 4 vCPUs (Intel Xeon).", "r²SCAN single point with independent-particle optics (32 atoms, 48 k-points, 1 k-point for the optics, 66 empty bands): 41 s on 4 vCPUs (Intel Xeon).", "Together these used 23 vCPU-minutes."]}}